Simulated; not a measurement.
{"formula": "ScPd4In3", "space_group": "I4/mmm", "property": "orbital make-up of the electronic states", "method": {"name": "r²SCAN, with Löwdin's projections of the states", "program": "our DFT code", "known_error": "In our tests on 61 crystals, our DFT code and VASP agreed within 0.05 eV on a centre and 1 point on a share nine times in ten, but another choice of orbitals often changes a share by 10 to 60% of itself, and typically moves a centre by 0.1 eV, or by 0.3 for an early metal's d and 0.7 for a metal's p."}, "notes": ["Our DFT code projects the states on free atoms' orbitals, made orthogonal by Löwdin's method, and our own script averages over energy, so counts and shares are approximate.", "A shell's centre is the mean energy of the middle 80% of its filled states, over all its element's atoms, and its marks are the means around their 10% and 90% points. Its count includes its share of the bonds, so a formally empty shell has one too.", "Energies are from the Fermi level, and states are counted down to −12 eV, or −17 for Sc 3d, In 5s and In 5p. A shell may have gaps between its marks, so its centre is a mean and needn't be a level. Weight in a distant band can pull a mark far out, and the centre too.", "Densities of states are of both spins, and are converged to about 5%, except beside narrow peaks and in dips. Those at the Fermi level are averaged over about 0.1 eV, so beside a steep edge they take in its tail.", "The rest of the states lies in shells that aren't named, such as most elements' outer s, or in no orbital, as between the atoms. Most metals' empty p shells aren't projected on, so their neighbours' counts and shares take in part of that weight.", "The d shell of Sc is wide enough to take in part of the neighbours' states, so its weight in the filled states and at the Fermi level can be too high.", "These states are calculated without spin–orbit coupling, which would split In 5p."], "values": {"filled_shells": {"Sc 3d": {"electrons_per_atom": 1.7, "centre_eV": -2.55, "lower_mark_eV": -5.3, "upper_mark_eV": -0.3}, "Pd 4d": {"electrons_per_atom": 9.4, "centre_eV": -3.34, "lower_mark_eV": -4.7, "upper_mark_eV": -2.0}, "In 5s": {"electrons_per_atom": 1.0, "centre_eV": -6.52, "lower_mark_eV": -8.7, "upper_mark_eV": -1.9}, "In 5p": {"electrons_per_atom": 2.2, "centre_eV": -3.48, "lower_mark_eV": -7.0, "upper_mark_eV": -0.6}}, "states_at_the_fermi_level_per_eV_per_atom": 0.33, "mean_states_per_eV_per_atom_in_ranges_from_the_fermi_level": {"−1.5 to 0 eV": 0.43, "−0.3 to 0 eV": 0.42, "0 to 0.3 eV": 0.31, "0 to 1.5 eV": 0.37}, "shares_at_the_fermi_level_percent": {"In 5p": 34, "Pd 4d": 27, "Sc 3d": 22, "In 5s": 7, "the rest": 11}, "states_at_the_fermi_level_per_eV_per_atom_of_its_element": {"Sc 3d": 0.58, "Pd 4d": 0.18, "In 5s": 0.06, "In 5p": 0.3}}, "structure": {"cell": {"a": 4.592, "c": 13.229}, "sites": [["Sc", "2a", 0, 0, 0], ["Pd", "8g", 0, 0.5, 0.125], ["In", "2b", 0, 0, 0.5], ["In", "4e", 0, 0, 0.2504]], "relaxed_in": "r²SCAN", "starting_structure": "a calculated one from the Alexandria database"}, "ground_state": {"method": "r²SCAN", "program": "our DFT code", "energy_above_hull_meV_per_atom": 0, "magnetic_order": "none"}, "notes_on_the_results": {"notes": ["Within 1.5 eV of the Fermi level the density of states, per eV and atom and averaged over about 0.1 eV, is highest (0.59) at −0.75 eV. It stays above half of that from −1.23 to +0.23 eV. Within 1.5 eV of the Fermi level it is lowest (0.18) at the lower end of that range."]}, "run_times": {"this_property": ["Our DFT code, r²SCAN single point with density of states (8 atoms, 8×8×8 k-mesh, 15×15×15 k-mesh for the density of states): 16 s on 16 vCPUs (AMD EPYC)."]}}